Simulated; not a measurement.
{"material": "amorphous Ge₁₀Se₇₆S₁₄", "family": "selector and phase-change alloys", "design": {"base": "Se", "second": "S", "second_percent": 14, "third": "Ge", "third_percent": 10, "fourth": null, "fourth_percent": 0}, "nominal_atomic_percent": {"Ge": 10.0, "S": 14.0, "Se": 76.0}, "method": "One cell of this glass, which learned potentials quenched from the melt and DFT then relaxed. One cell's values scatter about the glass's. The melts were cooled under a load, which was chosen to bring six trial glasses near their measured densities. So fast a quench leaves more disorder than a real glass has, and the composition may really crystallise or unmix. VASP then calculated the cells in r²SCAN+rVV10 at one k-point, without spin. A learned potential proposes how the ions follow a strain or a field, and directions in which it slides are pinned. That can leave one cell's modulus a fifth too high. The moduli are Voigt's averages, an upper bound. Neighbours are counted within 0.4 Å of the sum of their covalent radii but not across four-membered rings, and their means are over the atoms. The mean bond length averages each kind of bond's median. The formation energy is from the elements' crystals and molecules, with no correction. The electrons' responses are plain r²SCAN's. The spectrum is of independent electrons on a finer mesh, with the empty bands raised by HSE06's shift. Tauc's line is fitted where α is 100,000 to 400,000 per cm. The index is at 1550 nm, from that spectrum alone. The index leaves out the defects' absorption, below the Tauc gap or under 0.25 eV in r²SCAN. A nearly gapless cell's index can be a fifth from the others'.", "check_against_measurements": {"summary": "Against measurements on chalcogenide films and glasses, this method's mean error, and its root-mean-square error in a change, were: density 3% low and 4% (32 cases, and 1 with no value); Young's modulus 14% low and 20% (32 cases); index 7% high and 11% (18 cases); dielectric constant κ 4% high and 24% (8 cases, and 2 with no value); Tauc gap 22% low and 29% (27 cases). Over amorphous materials of all sorts, they were 1% high and 2% for 50 bond lengths, and 1% high and 13% for 53 coordination numbers. Between like materials the Tauc gap did no better than predicting no change. There were too few cases to judge dielectric constant κ. No formation energy or thermal conductivity was compared.", "properties": {"density": {"bar": "met", "least_change_taken_as_resolved": "10%"}, "Young's modulus": {"bar": "missed, with an error in a change of 20%, against a bar of 13% and 44% for predicting no change", "least_change_taken_as_resolved": "22%"}, "refractive index": {"bar": "missed, with an error in a change of 11%, against a bar of 3.5% and 22% for predicting no change", "least_change_taken_as_resolved": "13%"}, "mean bond length": {"bar": "missed, with an error in a change of 2.7% among films, against a bar of 2% and 22% for predicting no change", "least_change_taken_as_resolved": "4%"}, "mean coordination number": {"bar": "missed, with an error in a change of 13% (15% among films), against a bar of 10% and 69% for predicting no change", "least_change_taken_as_resolved": "17%"}}, "failed": {"Tauc gap, between like materials": "an error in a change of 29%, against a bar of 9% and 24% for predicting no change"}}, "atoms_in_the_cell": {"Ge": 10, "S": 14, "Se": 76}, "density_g_per_cm3": 3.924, "youngs_modulus_gpa": 11.374, "mean_coordination": 2.2, "mean_bond_length_angstrom": 2.333, "formation_energy_ev_per_atom": -0.003, "static_dielectric_constant": 7.158, "refractive_index": 2.465, "tauc_gap_ev": 1.68, "bulk_modulus_gpa": 10.375, "shear_modulus_gpa": 4.317, "electronic_dielectric_constant": 6.048, "hse06_gap_between_levels_at_gamma_ev": 1.914, "failures": [], "structure_from_the_learned_potential": {"cubic_cell_side_angstrom": 14.427, "positions_angstrom": {"Ge": [[10.538, 8.892, 11.046], [2.946, 11.194, 11.852], [1.503, 9.511, 3.855], [8.094, 9.69, 9.5], [14.047, 11.857, 5.35], [4.36, 0.268, 2.117], [11.23, 13.731, 6.388], [7.364, 2.199, 1.472], [6.106, 10.547, 7.371], [3.226, 7.732, 11.864]], "S": [[14.279, 8.617, 5.137], [8.084, 5.357, 9.187], [5.406, 2.192, 2.555], [2.111, 11.396, 13.918], [8.059, 13.583, 12.219], [10.021, 8.719, 8.882], [5.75, 6.134, 5.782], [13.307, 7.41, 8.2], [12.239, 10.252, 11.521], [3.619, 9.296, 4.578], [6.713, 10.112, 5.232], [1.103, 11.695, 3.701], [1.698, 8.615, 1.832], [2.462, 0.507, 3.285]], "Se": [[1.835, 4.169, 5.783], [13.017, 6.746, 12.665], [7.896, 11.755, 8.369], [1.689, 2.523, 11.155], [3.865, 6.052, 10.302], [6.147, 14.012, 11.289], [0.487, 11.503, 7.59], [11.696, 10.181, 13.681], [12.071, 5.53, 8.37], [4.464, 5.926, 3.988], [2.002, 6.493, 6.205], [12.004, 13.089, 1.637], [0.181, 12.186, 13.214], [5.58, 5.125, 11.611], [7.892, 9.189, 1.299], [10.053, 9.508, 2.16], [6.118, 8.618, 8.767], [9.571, 12.777, 4.953], [10.4, 5.731, 6.82], [7.707, 6.591, 4.872], [8.945, 1.157, 12.76], [13.632, 6.415, 2.066], [4.184, 11.94, 7.558], [11.025, 4.425, 4.839], [3.567, 2.21, 13.792], [11.546, 2.572, 10.169], [6.661, 0.157, 8.996], [5.024, 8.742, 13.077], [2.393, 13.048, 10.489], [8.217, 3.247, 9.566], [7.486, 6.367, 11.12], [7.147, 2.402, 13.509], [2.426, 10.328, 7.156], [3.312, 5.143, 14.371], [8.365, 8.752, 5.702], [13.936, 5.197, 11.173], [3.107, 13.938, 5.177], [13.181, 14.029, 5.052], [7.761, 14.075, 5.72], [0.046, 3.49, 0.481], [8.793, 1.735, 5.513], [0.923, 14.138, 12.066], [13.023, 13.579, 9.619], [12.659, 2.951, 5.515], [10.755, 6.766, 12.099], [1.959, 4.245, 1.647], [10.392, 1.415, 7.206], [6.074, 2.381, 8.732], [3.476, 1.159, 6.753], [13.088, 3.178, 11.927], [5.278, 10.843, 12.017], [12.594, 10.025, 4.867], [10.612, 12.171, 14.327], [1.421, 3.087, 8.903], [1.95, 9.346, 10.749], [1.28, 1.068, 7.758], [12.368, 0.875, 1.206], [0.129, 3.715, 4.278], [1.829, 6.85, 13.574], [11.41, 6.227, 1.535], [0.171, 1.14, 0.256], [4.048, 2.279, 11.524], [3.899, 14.316, 14.266], [7.292, 13.084, 1.327], [8.516, 9.884, 11.815], [4.61, 8.064, 3.037], [6.835, 5.615, 1.158], [14.009, 8.651, 1.271], [5.565, 12.793, 2.884], [0.968, 6.789, 8.313], [10.442, 7.494, 3.291], [11.411, 0.363, 10.852], [8.704, 0.35, 2.132], [8.136, 7.191, 0.055], [8.291, 4.211, 2.404], [11.642, 12.267, 8.212]]}}, "structure_relaxed_by_dft": {"cubic_cell_side_angstrom": 14.482, "positions_angstrom": {"Ge": [[10.539, 8.921, 11.129], [2.867, 11.224, 11.938], [1.561, 9.518, 3.83], [8.108, 9.725, 9.561], [14.191, 11.897, 5.352], [4.357, 0.288, 2.171], [11.325, 13.769, 6.344], [7.381, 2.241, 1.496], [6.127, 10.563, 7.397], [3.197, 7.759, 11.902]], "S": [[14.362, 8.648, 5.095], [8.161, 5.356, 9.24], [5.416, 2.229, 2.586], [1.913, 11.463, 13.966], [8.071, 13.699, 12.32], [10.03, 8.723, 8.953], [5.831, 6.053, 5.88], [13.375, 7.37, 8.16], [12.262, 10.255, 11.643], [3.643, 9.274, 4.687], [6.791, 10.113, 5.259], [1.218, 11.722, 3.708], [1.822, 8.628, 1.798], [2.468, 0.541, 3.367]], "Se": [[1.814, 4.137, 5.81], [13.026, 6.704, 12.671], [7.927, 11.768, 8.39], [1.752, 2.599, 11.195], [3.849, 6.098, 10.311], [6.175, 14.006, 11.298], [0.549, 11.539, 7.6], [11.666, 10.234, 13.803], [12.183, 5.455, 8.329], [4.524, 5.901, 4.075], [2.033, 6.446, 6.225], [12.127, 13.167, 1.615], [0.058, 12.322, 13.158], [5.567, 5.192, 11.631], [7.873, 9.173, 1.293], [9.996, 9.587, 2.265], [6.133, 8.641, 8.807], [9.704, 12.794, 4.88], [10.486, 5.729, 6.827], [7.755, 6.585, 4.948], [8.892, 1.25, 12.769], [13.707, 6.61, 1.955], [4.234, 11.982, 7.606], [11.049, 4.435, 4.81], [3.523, 2.18, 13.862], [11.482, 2.545, 10.329], [6.737, 0.162, 9.046], [4.953, 8.744, 13.183], [2.4, 13.075, 10.519], [8.202, 3.25, 9.696], [7.49, 6.416, 11.124], [7.118, 2.481, 13.595], [2.484, 10.349, 7.191], [3.297, 5.143, 14.409], [8.404, 8.732, 5.789], [13.926, 5.195, 11.134], [3.161, 13.981, 5.223], [13.298, 14.069, 5.022], [7.846, 14.008, 5.689], [0.015, 3.596, 0.472], [8.793, 1.647, 5.549], [0.938, 14.232, 12.063], [13.097, 13.695, 9.588], [12.701, 2.98, 5.482], [10.744, 6.78, 12.158], [1.956, 4.303, 1.655], [10.421, 1.336, 7.227], [6.103, 2.383, 8.814], [3.548, 1.114, 6.84], [13.186, 3.137, 11.927], [5.2, 10.847, 12.137], [12.705, 10.108, 4.85], [10.693, 12.297, 14.374], [1.47, 3.127, 8.934], [1.862, 9.362, 10.833], [1.345, 1.078, 7.821], [12.447, 0.908, 1.168], [0.108, 3.771, 4.27], [1.794, 6.808, 13.572], [11.479, 6.44, 1.441], [0.193, 1.245, 0.21], [4.101, 2.266, 11.61], [3.806, 14.341, 14.401], [7.241, 13.232, 1.265], [8.518, 9.933, 11.885], [4.695, 8.038, 3.171], [6.816, 5.666, 1.236], [14.208, 8.836, 1.172], [5.59, 12.865, 2.9], [0.999, 6.806, 8.326], [10.492, 7.556, 3.3], [11.489, 0.306, 10.93], [8.73, 0.385, 2.09], [8.136, 7.194, 0.054], [8.305, 4.25, 2.44], [11.746, 12.34, 8.205]]}}, "run_times": ["melt and quench on a learned NEP in LAMMPS, and an anneal on PET-MAD-S 1.6, 6 runs (100 atoms): 617 to 1,180 s each on 4 vCPUs (AMD EPYC, Intel Xeon).", "r²SCAN+rVV10 relaxation in VASP, 6 runs (100 atoms): 396 to 1,865 s each on 16 vCPUs (AMD EPYC, Intel Xeon).", "r²SCAN response to a field in VASP, 4 runs (100 atoms): 1,162 to 2,817 s each on 16 vCPUs (AMD EPYC, Intel Xeon).", "r²SCAN+rVV10 force constants in VASP, 4 runs (100 atoms): 576 to 736 s each on 16 vCPUs (AMD EPYC, Intel Xeon).", "r²SCAN+rVV10 elastic constants in VASP, 6 runs (100 atoms): 891 to 1,588 s each on 16 vCPUs (AMD EPYC, Intel Xeon).", "HSE06 levels in VASP, 4 runs (100 atoms): 181 to 231 s each on 16 vCPUs (AMD EPYC, Intel Xeon).", "r²SCAN optical spectrum in VASP, 4 runs (100 atoms): 479 to 1,037 s each on 16 vCPUs (AMD EPYC, Intel Xeon)."]}